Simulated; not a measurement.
{"formula": "Ga3O3(PO4)", "space_group": "R3m", "property": "point defect", "of": {"defect": "Zn on Ga's site"}, "method": {"name": "HSE06 supercell at one k-point, with the atoms held where r²SCAN left them after a search in PBEsol, and corrected for its size", "program": "VASP 6.6.1, with our DFT code for the band gap and the permittivities, and pydefect 0.10.1 for the correction", "known_error": "Only two deep acceptors' levels were checked, which were 0.06 and 0.13 eV deeper than measured; it binds localised holes less deeply than our study in r²SCAN, by up to 2 eV in the widest gaps."}, "notes": ["Charges from +1 to −1 were calculated, in a supercell of 88 atoms whose images lie 10.2 Å apart. There, at one mean-value k-point, away from Γ, VASP relaxed ten defect structures with PBEsol, and then, with r²SCAN, the best at each charge that the defect held. A relaxation stops, often at its first step in the second functional, once it is predicted to gain under 4 meV more in the first or 8 meV in the second, and that gain is counted. One that runs out of steps may have up to 50 meV left. The size correction (after Kumagai and Oba) uses a static permittivity of 7.6 to 9.4 by axis.", "Only the nearest neighbours are listed, so longer bonds may be left out.", "The remaining notes are on the crystal's structure and ground state.", "The gap in r²SCAN is typically 20 to 30% too narrow, by our tests."], "caution": "Some of these results are doubtful; see the notes after them.", "structure": {"cell": {"a": 7.904, "c": 6.739}, "sites": [["Ga", "9b", 0.1299, 0.8701, 0], ["P", "3a", 0, 0, 0.5894], ["O", "3a", 0, 0, 0.8238], ["O", "9b", 0.207, 0.793, 0.772], ["O", "9b", 0.2265, 0.7735, 0.1965]], "relaxed_in": "r²SCAN", "starting_structure": "a measured one from the Crystallography Open Database"}, "values": {"host_band_gap_eV": 5.43, "stable_charges": [0, -1], "further_charges_may_be_stable": true, "transition_levels": [{"charges": "0/-1", "above_valence_band_eV": 1.19, "below_conduction_band_eV": 4.24}]}, "ground_state": {"method": "r²SCAN", "program": "our DFT code", "energy_above_hull_meV_per_atom": 0, "magnetic_order": "none"}, "notes_on_the_results": {"notes": ["VASP then ran HSE06 on three of the defect's structures and on the perfect cell, with the atoms held. Those are the states that were stable in r²SCAN or might become so, and the hybrid hasn't tested any other charge. The valence-band top is the perfect cell's highest level, moved by r²SCAN's step from its k-point to the true top, and the gap of 5.4 eV is HSE06's by our DFT code.", "As the Fermi level rises through the gap, the defect's charge goes from 0 to −1. (0/−1) lies 1.19 eV above the valence-band top and 4.24 eV below the conduction-band bottom. No positive state was found to be stable in the gap (but no starting structure put a second hole into the first one's distortion).", "Counting from the valence-band top, the study from r²SCAN's energies, in the same gap, has (0/−1) at 1.88 eV. That study's energy at a charge of 0 isn't plain r²SCAN's, whose self-interaction tends to spread a carrier. The trapped hole's energy is taken from its orbital, as calculated in the same structure without that carrier.", "At a charge of −1, it has 5 O at 1.93 to 2.24 Å, where Ga had 5 O at 1.86 to 2.14 Å. At a charge of 0, with one unpaired electron and 83% of the atoms' spin on one O, it has 5 O at 1.89 to 2.25 Å, where Ga had 5 O at 1.86 to 2.14 Å.", "With self-interaction taken out, the study in r²SCAN traps a hole 1.88 eV from the valence-band top, at a charge of 0. Methods can differ by half an eV or more on such a carrier, even on one structure.", "At a charge of +1, r²SCAN's own state would be stable. It is left out, since this method can't put a further hole's energy on the same footing as the trapped first one's, so the defect may well turn positive.", "HSE06 often makes so wide a gap too narrow, by a few tenths of an eV or, in the widest, by over 2 eV, so levels may lie further from one edge or both than is given, and one just inside the true gap may be missed."]}, "run_times": {"this_property": ["Our DFT code, r²SCAN single point (11 atoms, 100 k-points): 9 s on 4 vCPUs (AMD EPYC).", "Our DFT code, HSE06 single point with band energies (11 atoms, 54 k-points, bands at 3 k-points): 27 s on 16 vCPUs (AMD EPYC).", "Our DFT code, r²SCAN single point with band energies (11 atoms, 160 k-points, bands at 4 k-points): 14 s on 4 vCPUs (AMD EPYC).", "Our DFT code, r²SCAN DFPT Γ-point phonons, permittivity and Born charges with their ground state (11 atoms, 100 k-points, further k-points of its own for the field's response): 19 s on 16 vCPUs (AMD EPYC).", "pydefect, finite-size charge corrections, 20 runs: 2 to 4 s each on 4 vCPUs, summing to 57 s.", "Its runs, timed or not, include those on the perfect crystal, and the semilocal search for the defect's structures."]}}